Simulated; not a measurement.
{"property": "adsorption energy", "adsorbate": "TiF4", "adsorbate_name": "titanium tetrafluoride", "adsorbate_formula": "F4Ti", "surface": "TiN(111), with a full layer of NH in the places of the next N", "series": ["Adsorption of compounds of Ti on TiN(111), with a full layer of NH in the places of the next N, changing the ligands", "Adsorption of the compounds MF4 on TiN(111), with a full layer of NH in the places of the next N, changing the central atom M"], "definition": "The energy of the slab with one adsorbate, less those of the relaxed clean slab and the free adsorbate, so that a negative one means binding. It has no zero-point, thermal or spin–orbit term.", "method": "Plane-wave PAW DFT, with a dipole correction and Gaussian smearing of 0.2 eV, extrapolated to none. r²SCAN+rVV10 relaxed the slabs at a cutoff of 570 eV with a shifted 2×2 mesh, and their energies are single points with a shifted 3×3 mesh. rev-vdW-DF2 and vdW-DF2 each relaxed the lowest structure and its references again, with no search of its own (so a looser form may be lower in it) and with the slab scaled to its own lattice, at 510 eV (570 for vdW-DF2). The free adsorbate is in a box, at Γ with 0.01 eV of smearing. The DFT code's cutoffs are the middle of a smooth edge, and its single points have its search for lower electronic states. The slab's runs have no spin, and that with the adsorbate was tested for a magnetic state.", "slab": "The slab was cut from the bulk crystal, with 7 atomic layers, of which 4 are Ti. The lowest 3 are held at the bulk's places. A held layer of O covers its back. Its cell has 48 Ti, 48 N, 12 H and 12 O, and one adsorbate on one side, which is 1.08 per nm².", "search": "The learned potential PET-MAD with D3 and another learned potential proposed poses from 208 starts and 48 further moves. DFT took a few steps in 11 trials, and went on to relax 6. The search was for the whole molecule, and didn't look for its reactions, whose products may lie much lower. One of DFT's starts was a structure from a separate study on the same slab. Whichever whole structure was lowest was relaxed further, with a tolerance of 0.005 eV/Å. Starts were put in contact, so a barrier may lie between the gas and a structure here.", "known_errors": "This sort of face wasn't checked against measurements. On others r²SCAN+rVV10 mostly bound small adsorbates too strongly, with mean errors of 23% for atoms, radicals and CO on bare metals, 31% for other molecules there and 41% on bare conducting compounds. Against the RPA on its own structures, on Cu, Ru, Mo and TiN, r²SCAN+rVV10 bound molecules more strongly by 0.42 eV on average (44%, in 38 cases), and atoms and radicals by 0.45 eV (12%, in 17). rev-vdW-DF2 did so by 21% and 13%. In 70 random cases, two searches that were at least as thorough as this one differed by over 0.05 eV in five (by up to 1.2 eV, or about 50%), and in a sixth only one of them found a minimum with the molecule whole. So a lower structure is missed in a few per cent or more. In 25 cases, 1.3 to 2 times the area moved the energy by 0.02 eV on average (1%), and 0.19 at most. On ten metallic faces two more held layers moved CO's and O's energies by 0.06 eV on average (2%), and by 0.13 at most.", "notes": ["The full, ordered layer is an idealised ending."], "adsorption_energy_eV": {"r²SCAN+rVV10": -1.31, "rev-vdW-DF2": -1.0, "vdW-DF2": -0.83}, "agreement": "The 3 functionals agree on the sign. They span 0.48 eV, or 37% of r²SCAN+rVV10's value.", "in_r²SCAN+rVV10": {"geometry": {"about": "A bond here is a distance within 0.4 Å of the sum of two covalent radii, or 0.3 Å with H.", "binding": "Its Ti is bonded to 1 N of the surface. It accepts 6 hydrogen bonds. Within the slab 1 N–H bond opened and 1 N–H bond formed.", "bonds_to_the_surface": {"adsorbate Ti (which had bonds to 4 F) to surface N (which had bonds to 1 H and 3 Ti)": {"ang": [1.91], "bond_index_ICOBI": [0.94]}}, "hydrogen_bonds_ang": [{"surface N–H···F": 1.82}, {"surface N–H···F": 1.87}, {"surface N–H···F": 1.88}, {"surface N–H···F": 1.96}, {"surface N–H···F": 1.98}, {"surface N–H···F": 2.1}], "height_of_its_lowest_Ti_over_the_outermost_N_ang": 1.94, "its_most_changed_bonds_free_and_adsorbed_ang": {"Ti–F": [[1.748, 1.877], [1.748, 1.85], [1.748, 1.837], [1.748, 1.836]]}, "largest_move_in_the_slab_but_for_H_ang": {"N": 0.21}, "shortest_distance_to_its_periodic_images_ang": 6.7}, "parts_of_the_energy_eV": {"straining_the_slab": 1.28, "straining_the_adsorbate": 2.79, "joining_the_two_in_those_shapes": -5.38}, "rVV10's_term_within_the_whole_eV": -0.36, "bader_charges_e": {"net_on_the_adsorbate's_atoms": -0.44, "at_its_closest_bonds_before_and_after": {"adsorbate Ti (which had bonds to 4 F)": [2.42, 2.38], "surface N (which had bonds to 1 H and 3 Ti)": [-1.45, -1.57]}}, "dipole_of_the_free_adsorbate_debye": 0.0, "work_function_clean_and_covered_eV": [2.49, 4.94], "vibrations": {"about": "Harmonic and unscaled. The slab is fixed but for atoms bonded to the adsorbate (unless 6.5 or more times as heavy as their partner), so some modes are partly the slab's. The zero-point change is with all of it fixed. The adsorbed list has only modes with over 12% of their kinetic energy on the adsorbate, so it may lack the Ti–N stretching against the surface, in which mostly the slab's lighter atom moves. Modes against the surface are rough, and those under 100 cm⁻¹ aren't listed.", "free_per_cm": [801, 798, 798, 707, 214, 213, 213, 188, 188], "adsorbed_per_cm": [745, 643, 604, 586, 474, 316, 308, 267, 258, 190, 176, 173, 134], "change_of_zero_point_energy_on_adsorption_eV": 0.02}, "other_relaxed_structures": [{"binding": "Its Ti is bonded to 1 H and 1 N of the surface. It accepts 4 hydrogen bonds.", "closest_bonds": ["adsorbate Ti (which had bonds to 4 F) to surface N (which had bonds to 1 H and 3 Ti), 1.97 Å", "adsorbate Ti (which had bonds to 4 F) to surface H (which had bonds to 1 N), 2.15 Å"], "energy_from_the_same_zero_eV": -0.77}, {"binding": "Its Ti is bonded to 2 N of the surface.", "closest_bonds": ["adsorbate Ti (which had bonds to 4 F) to surface N (which had bonds to 1 H and 3 Ti), 2.24 Å", "adsorbate Ti (which had bonds to 4 F) to surface N (which had bonds to 1 H and 3 Ti), 2.26 Å"], "energy_from_the_same_zero_eV": -0.6}, {"binding": "No atom of it is within bonding distance of the surface, and it has no ordinary hydrogen bond.", "energy_from_the_same_zero_eV": -0.52}], "structure": {"about": "In Å, from the slab's nearest atom, with z along the outward normal.", "cell_ang": [[10.347, 0.0, 0.0], [-5.174, 8.961, 0.0], [0.0, 0.0, 27.0]], "adsorbate": ["Ti -1.98 1.81 1.03", "F -0.39 2.56 1.56", "F -1.17 0.16 1.39", "F -2.79 3.43 1.40", "F -3.54 1.02 1.57"], "nearest_atoms_of_the_slab": ["H 0.00 0.00 0.00", "H 0.53 3.21 0.07", "H -4.46 0.36 0.07", "N -1.96 1.80 -0.88", "H -2.05 4.67 0.07", "H -1.95 -1.10 0.07", "H -4.43 3.32 0.08", "N -1.95 -1.19 -0.95", "N -4.55 0.30 -0.95", "N 0.64 3.30 -0.95", "N 0.68 0.24 -0.74", "N -1.96 4.79 -0.94", "N -4.55 3.29 -0.93", "H 1.42 0.66 -0.16", "Ti -1.14 0.33 -2.04", "Ti -3.68 1.81 -1.98", "Ti -1.10 3.30 -1.98", "H -4.53 6.26 0.08", "Ti -3.68 4.79 -2.01"]}}, "as_the_other_functionals_relaxed_it": {"rev-vdW-DF2": {"lattice_longer_by_percent": 0.1, "bond_from_its_Ti_to_N_ang": 1.91}, "vdW-DF2": {"lattice_longer_by_percent": 2.5, "bond_from_its_Ti_to_N_ang": 1.96}}, "orbital_levels_from_the_vacuum_eV": {"about": "An empty level within 1.2 eV of the vacuum is left out.", "r²SCAN+rVV10": {"free_adsorbate": {"highest_filled": -10.9, "lowest_empty": -3.96}}}, "runs_below": "They are those on the slab with its adsorbate, and any that ran out of memory. The references' had like inputs, and are left out with their warnings. The first steps were stopped after six on purpose, which the DFT code can call a failure.", "run_times": ["relaxations with a learned potential, and not DFT (125 atoms): 21 s on one shared H100.", "search for poses with the learned potential PET-MAD-S 1.6.0 and D3 (125 atoms): 783 s on 16 vCPUs (Intel Xeon).", "r²SCAN+rVV10 first steps from several poses in the DFT code, 3 runs (125 atoms): 495 to 652 s each on 8 vCPUs (AMD EPYC, Intel Xeon).", "r²SCAN+rVV10 relaxation, 3 runs (125 atoms): 145 to 183 s each on 8 vCPUs (AMD EPYC 9755, Intel Xeon).", "r²SCAN+rVV10 forces at displaced structures, for vibrations, in the DFT code (125 atoms): 3,444 s on 8 vCPUs (AMD EPYC 9755).", "r²SCAN+rVV10 single point (125 atoms): 1,662 s on 16 vCPUs (AMD EPYC 9755).", "r²SCAN+rVV10 single point, 3 runs (125 atoms): 466 to 1,059 s each on 8 vCPUs (AMD EPYC, AMD EPYC 9755, Intel Xeon).", "rev-vdW-DF2 relaxation (125 atoms): 194 s on 8 vCPUs (AMD EPYC 9755).", "rev-vdW-DF2 single point (125 atoms): 149 s on 8 vCPUs (AMD EPYC 9755).", "vdW-DF2 relaxation (125 atoms): 253 s on 8 vCPUs (AMD EPYC 9755).", "vdW-DF2 single point (125 atoms): 186 s on 8 vCPUs (AMD EPYC 9755)."]}